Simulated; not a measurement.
{"formula": "SrAuIn4", "space_group": "Cmcm", "property": "relaxed structure and formation energy", "method": {"name": "r²SCAN", "program": "dft", "known_error": "On alloys and other crystals with few anions or none in our tests, it missed measured formation enthalpies by 0.05 eV per atom and volumes by 1.5% on average. Its competing phases and elements may have used any of our builds. Put on one zero, their energies agreed within 0.13 meV per atom in nine of ten, but about one magnetic run in fifty ended in another state."}, "notes": ["A learned potential took the relaxation's first steps, and DFT finished it. No distortion of lower symmetry was looked for, except any that an order of spins or orbitals brings, so the crystal may be unstable against one.", "The values with spin–orbit coupling rest on a further run, with no atom moved. All the others leave it out.", "The hull is built from a list of measured and predicted phases of these elements, in the same method. Most of those were relaxed by a learned potential and then loosely by DFT, which in a few left the potential's cell as it was.", "In our tests the cohesive energies of 22 transition metals missed by 0.4 eV per atom on average, and a compound carries its elements' errors in proportion.", "The states at the Fermi level are averaged over about 0.1 eV.", "A label such as In1 counts that element's sites, in the structure's order.", "The formation energy is relative to fcc Sr (ferromagnetic in r²SCAN, unlike the real metal; the moments lower that metal by about 8 meV per Sr atom), fcc Au and tetragonal In.", "Our list of phases has no other structure of this formula, so none was compared."], "structure": {"cell": {"a": 4.64, "b": 17.241, "c": 7.688}, "sites": [["Sr", "4c", 0, 0.3746, 0.25], ["Au", "4c", 0, 0.7261, 0.25], ["In", "4a", 0, 0, 0], ["In", "4c", 0, 0.5643, 0.25], ["In", "8f", 0, 0.18, 0.0512]], "relaxed_in": "r²SCAN", "before_relaxation": {"source": "a calculated one from the Alexandria database", "space_group": "Cmcm", "cell": {"a": 4.724, "b": 17.407, "c": 7.694}, "sites": [["Sr", "4c", 0, 0.3736, 0.25], ["Au", "4c", 0, 0.7256, 0.25], ["In", "4a", 0, 0, 0], ["In", "4c", 0, 0.563, 0.25], ["In", "8f", 0, 0.179, 0.0512]]}}, "values": {"formation_energy_eV_per_atom": -0.469, "energy_above_hull_meV_per_atom": 12, "cohesive_energy_eV_per_atom": 2.94, "band_gap_eV": 0.0, "states_at_fermi_level_per_eV_per_atom": 0.27, "unenhanced_sommerfeld_coefficient_mJ_per_K2_per_mol_of_atoms": 0.64, "density_g_per_cm3": 8.03, "volume_Å3_per_atom": 25.63, "magnetic_order": "none", "formation_energy_with_spin_orbit_eV_per_atom": -0.479, "band_gap_with_spin_orbit_eV": 0.0, "states_at_fermi_level_with_spin_orbit_per_eV_per_atom": 0.28, "dimensions_of_bonding": 3, "is_polar": false, "nearest_neighbours_Å": {"Au–In": 2.79, "In–In": 3.06, "Sr–In": 3.27}, "neighbours": {"Sr": "13 In at 3.27 to 3.99 Å and 2 Au at 3.45 Å", "Au": "7 In (1 at 2.79, 2 at 2.83 and 4 at 2.89 Å) and 2 Sr at 3.45 Å", "In1": "6 In (2 at 3.13 and 4 at 3.21 Å) and 4 Sr at 3.71 Å", "In2": "1 Au at 2.79 Å, 8 In (4 at 3.21 and 4 at 3.42 Å) and 3 Sr (1 at 3.27 and 2 at 3.99 Å)", "In3": "3 Au (1 at 2.83 and 2 at 2.89 Å), 6 In at 3.06 to 3.44 Å and 3 Sr (2 at 3.41 and 1 at 3.69 Å)"}, "lowest_mixture_of_other_formulas": [{"formula": "Sr2AuIn7", "space_group": "P4mm", "share_of_atoms": 0.556, "formation_energy_eV_per_atom": -0.49, "structure_is_by_analogy": true}, {"formula": "SrAuIn3", "space_group": "I4mm", "share_of_atoms": 0.278, "formation_energy_eV_per_atom": -0.565, "structure_is_from": "the Materials Project"}, {"formula": "AuIn2", "space_group": "Fm-3m", "share_of_atoms": 0.167, "formation_energy_eV_per_atom": -0.312, "structure_is_from": "the Materials Project"}], "energy_above_that_mixture_meV_per_atom": 12}, "notes_on_the_results": {"notes": ["The relaxed crystal is itself among the listed phases, one from Alexandria.", "No moments survive from a start with parallel spins."]}, "run_times": {"relaxation_and_ground_state": ["The learned potential PET-MAD, first guess at the structure, which DFT may not use (12 atoms): 9 s on 4 vCPUs (AMD EPYC).", "r²SCAN single point, 4 runs (12 atoms): from 8 s (144 k-points, light settings) to 28 s (360 k-points) on 4 vCPUs, summing to 62 s.", "r²SCAN relaxation (12 atoms, 144 k-points, 5 steps): 54 s on 4 vCPUs (Intel Xeon Platinum 8488C).", "r²SCAN relaxation (12 atoms, 360 k-points, 4 steps): 4 s on one H100 GPU.", "r²SCAN single point with band energies (12 atoms, 160 k-points, bands at 152 k-points): 70 s on 4 vCPUs (Intel Xeon Platinum 8259CL).", "r²SCAN single point with density of states (12 atoms, 80 k-points, 640-point k-mesh for the density of states): 27 s on 4 vCPUs (Intel Xeon 6975P-C).", "r²SCAN+SOC single point with density of states (12 atoms, 80 k-points, 640-point k-mesh for the density of states): 37 s on 16 vCPUs (AMD EPYC).", "Together these used 25 vCPU-minutes and 4 s of an H100."]}}